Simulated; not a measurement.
{"formula": "NaBeCl3", "space_group": "P-1", "property": "refractive index and optical absorption", "method": {"name": "r²SCAN+rVV10 by independent particles, moved to HSE06's gap, without excitons, local fields, phonons or spin–orbit coupling", "program": "dft", "known_error": "In our tests on 54 crystals with direct gaps over 1.2 eV, it missed the refractive index measured below the gap by 3% on average, while Abbe numbers were about a quarter too high, and absorption near the edge was often only half the measured."}, "notes": ["The onsets rest on HSE06's gap, which is too narrow in such halides, and leave out excitons, which lower a real edge and so take back part of that error. In our tests on five, that gap lay from 1.5 eV under the measured edge of absorption to 0.3 above it.", "The remaining notes are on the crystal's structure and ground state.", "The gap of a halide in r²SCAN+rVV10 is typically 25 to 35% too narrow, by our tests."], "values": {"refractive_index_at_long_wavelengths": 1.61, "electronic_permittivity": 2.61, "refractive_index_at_589_nm": 1.63, "refractive_index_at_589_nm_by_polarisation": {"at 56° from b": 1.62, "at 11° from a": 1.63, "at 52° from b": 1.64}, "birefringence_at_long_wavelengths": 0.019, "birefringence_at_589_nm": 0.02, "abbe_number": 54, "onset_of_direct_absorption_at_1_per_μm_eV": 7.27, "onset_above_band_gap_eV": 0.17, "onset_of_direct_absorption_at_10_per_μm_eV": 7.93, "direct_absorption_at_589_nm_per_μm": 0, "efficiency_of_an_ideal_solar_cell_0.5_μm_thick_by_direct_absorption_percent": 0.0}, "structure": {"cell": {"a": 6.581, "b": 6.63, "c": 6.907, "alpha": 67.94, "beta": 61.09, "gamma": 61.88}, "sites": [["Na", "2i", 0.0595, 0.246, 0.2456], ["Be", "2i", 0.2933, 0.1421, 0.6409], ["Cl", "2i", 0.048, 0.8187, 0.3016], ["Cl", "2i", 0.3091, 0.3312, 0.7925], ["Cl", "2i", 0.4912, 0.2064, 0.2926]], "relaxed_in": "r²SCAN+rVV10", "starting_structure": "a calculated one from the Alexandria database"}, "ground_state": {"method": "r²SCAN+rVV10", "program": "dft", "energy_above_hull_meV_per_atom": 26, "magnetic_order": "none"}, "notes_on_the_results": {"notes": ["Every transition is moved up by 0.78 eV, which makes the least direct gap 7.15 eV, as in HSE06. The band gap in HSE06 is 7.09 eV, and without phonons nothing is absorbed between the two.", "The transition across r²SCAN+rVV10's least direct gap, at Γ, is allowed: its Kane energy 2|p|²/m is 1.45 eV, as a mean over polarisations. That is summed over the 2 transitions within about 0.03 eV of the lowest. Another strong transition lies only 0.11 eV higher, and isn't counted.", "Some polarisation reaches 1 per μm at 7.18 eV, and at 7.35 eV all of them do, a spread of 0.17 eV. The first polarisation lies at 17° from a and the last at 31° from c, 62° apart.", "Up to 14 eV, the mean ε₂, smoothed by 0.1 eV, has a peak of 5.6 at 11.8 eV."]}, "run_times": {"this_property": ["HSE06 single point with band energies (10 atoms, 3×3×3 k-mesh, bands at 8 k-points): 14 s on 16 vCPUs (Intel Xeon).", "r²SCAN+rVV10 single point with independent-particle optics (10 atoms, 80 k-points, 79 bands, k·p interpolation between the k-points): 58 s on 4 vCPUs (Intel Xeon).", "r²SCAN+rVV10 single point with independent-particle optics (10 atoms, 80 k-points, 1 k-point for the optics, 28 empty bands): 38 s on 4 vCPUs (Intel Xeon).", "Together these used 10 vCPU-minutes."]}}